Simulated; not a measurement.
{"formula": "EuO", "space_group": "Fm-3m", "property": "the thermal expansion, the Grüneisen parameter, and the volume and bulk modulus when warm", "method": {"name": "quasi-harmonic phonons, starting from the crystal as relaxed in r²SCAN", "program": "The DFT code; the learned potential PET-OMat", "settings": {"functional": "r2SCAN", "axes": false}, "run_in": "r²SCAN", "by_quantity": ["bulk modulus: r²SCAN, Reuss's bound at 300 K", "Grüneisen parameter, linear thermal expansion: r²SCAN, quasi-harmonic to first order, at 300 K", "heat capacity: r²SCAN, quasi-harmonic to first order, at constant pressure, with the electrons' part, if any, at 300 K", "mean linear thermal expansion: r²SCAN, quasi-harmonic to first order"], "in_general": "Phonons at a few wavevectors are calculated with the crystal pulled and pushed, after relaxing it in the chosen functional. Grüneisen's relation gives the expansion, at the volume of 0 K. Further anharmonicity and magnetic disorder are left out. For 50 simple crystals at 300 K, PBEsol and r²SCAN were typically 5–10% off measurement, and one time in ten a quarter off (Adachi, 2009; Corruccini and Gniewek, 1961; others). The DFT code gives the forces and stresses. Our own scripts take the compliance and the phonons by finite differences, and sum over the modes. Learned potentials, on structures that they relaxed, usually guide the choice of wavevectors and swelling.", "caveats": ["Learned potentials only chose its wavevectors and screened its stability.", "Here the full approximation takes each frequency as a straight line in the strain. In our test on seven cubic crystals, a fifth to a third of its rise over the first-order value came from that simplification.", "The ground state's runs didn't search the filling of the open d or f shell, so a state of lower energy, perhaps with a gap, may have been missed.", "This first-order formula was chosen here over the full quasi-harmonic one because it matched measured expansions better, and this crystal may have been among those compared."]}, "notes": ["Thermal expansion, quasi-harmonic to first order, in the DFT code with r²SCAN. The phonons are frozen waves at 5 special wavevectors, in supercells of up to 8 atoms, with the crystal pulled and pushed by up to 0.8%. The wavevectors were chosen by the learned potential PET-OMat, which gives 15.2 × 10⁻⁶/K for the mean coefficient, on a structure that the potential relaxed and DFT didn't. In our tests such a set typically missed a denser one's mean coefficient by 1%, and one time in ten by 4%."], "structure": {"cell": {"a": 5.047}, "sites": [["Eu", "4a", 0, 0, 0], ["O", "4b", 0.5, 0.5, 0.5]], "relaxed_in": "r²SCAN", "starting_structure": "a measured one from the Crystallography Open Database"}, "values": {"mean_linear_thermal_expansion_at_300_K_by_r²SCAN_in_10⁻⁶/K": 13.0, "mean_linear_thermal_expansion_from_300_to_1000_K_by_r²SCAN_in_10⁻⁶/K": 13.7, "mean_Grüneisen_parameter_at_300_K_by_r²SCAN": 1.68, "thermal_pressure_coefficient_at_300_K_by_r²SCAN_in_MPa/K": 4.0, "Reuss_bulk_modulus_at_300_K_by_r²SCAN_in_GPa": "99.4 (and 105.2 at 0 K without vibrations)", "heat_capacity_at_constant_pressure_at_300_K_by_r²SCAN_in_J/(K·mol_of_atoms)": 23.7, "volume_at_300_K_with_vibrations_by_r²SCAN_in_Å³_per_atom": "16.3 (and 16.07 without them)", "mean_linear_thermal_expansion_at_300_K_in_the_full_quasi-harmonic_approximation_by_r²SCAN_in_10⁻⁶/K": 14.0, "share_of_the_positive_part_of_the_expansion_at_300_K_that_modes_with_a_negative_Grüneisen_parameter_cancel_by_r²SCAN_in_%": 0}, "notes_on_the_results": {"notes": ["At 300 K the mean linear coefficient is 13.0 × 10⁻⁶/K. The mean coefficient is 7.4 at 100 K, 11.7 at 200 K, 13.5 at 400 K, 13.7 at 500 K, 13.8 at 700 K, 13.8 at 1000 K and 13.7 at 1300 K, and averages 13.7 from 300 to 1000 K. The modes and the stiffness are kept as at 0 K, so a real crystal's coefficient usually rises further when hot.", "At 300 K the coefficient is the mean Grüneisen parameter, 1.68, times the heat capacity, 2.39 J/(K cm³), over three times the bulk modulus, 102.5 GPa by Reuss's bound, all at the volume that zero-point motion gives at 0 K. The first two multiply to the thermal pressure coefficient, by which the pressure rises at fixed volume: 4.00 MPa/K. The full quasi-harmonic approximation, which lets the crystal soften as it swells, gives 14.0 × 10⁻⁶/K, which is no surer. Here the full approximation takes each frequency as a straight line in the strain. In our test on seven cubic crystals, a fifth to a third of its rise over the first-order value came from that simplification.", "The lower half of the modes, at 107 cm⁻¹ on average and with 99% of their kinetic energy on Eu, have a Grüneisen parameter of 1.43, and add 5.8 × 10⁻⁶/K to the mean coefficient. For the upper half (288 cm⁻¹, 99% on O) those are 2.07 and 7.4. In our test, a finer set of wavevectors typically moved such a parameter by under 0.1, but by up to 0.4, and a frequency by up to 6%. The electrons add −0.2 × 10⁻⁶/K to the mean coefficient. No mode at these wavevectors has a negative Grüneisen parameter.", "Zero-point motion changes the static crystal's volume by +0.66%, and warming to 300 K by a further +0.77%, which makes 16.30 Å³ per atom. That takes the bulk modulus from the static crystal's 105.2 GPa to 99.4. The heat capacity at 300 K is 23.2 J/(K·mol of atoms) at constant volume, and 23.7 at constant pressure. Of each, 0.4 is the electrons'.", "The calculated modes' frequencies follow, in cm⁻¹ at the volume of 0 K, with each one's Grüneisen parameter under an even pressure in brackets. At q = (1/4, 1/4, 1/4), which stands for 12.5% of the zone: 2 × 66 (2.35), 113 (1.25), 2 × 272 (2.41), 298 (1.74). At q = (1/2, 0, 0), which stands for 12.5% of the zone: 2 × 73 (0.26), 113 (1.90), 2 × 247 (2.80), 317 (1.71). At q = (3/4, 1/4, 1/4), which stands for 37.5% of the zone: 95 (1.67), 107 (1.58), 143 (1.13), 280 (2.19), 288 (2.06), 308 (1.62). At q = (1/2, 1/2, 0), which stands for 25.0% of the zone: 85 (2.70), 101 (0.54), 141 (1.40), 258 (2.38), 306 (2.03), 332 (1.55). At W, which stands for 12.5% of the zone: 118 (1.72), 2 × 122 (0.86), 2 × 263 (2.14), 322 (1.84). Here q is in the reciprocal axes of the conventional cell.", "In DFT the crystal is stable at the wavevectors that were calculated, near the volume that zero-point motion gives it, and hasn't been tested elsewhere. The electrons are smeared by 0.25 eV, which can hide an instability that comes from states near the Fermi level. The crystal is stable throughout the zone in the learned potential PET-OMat, on a structure that the potential relaxed and DFT didn't. Left out are defects, melting and other changes of phase, and any anharmonicity beyond the modes' shift with strain. The spins keep their order at 0 K, so what its loss does to the volume, which makes Invar and other magnets shrink, is left out too. Eu keeps one valence at every temperature here, though in some real metals that changes, and the volume with it."], "on_the_method": {"caveats": ["The wavevectors were chosen by the learned potential PET-OMat, which gives 15.2 × 10⁻⁶/K for the mean coefficient, on a structure that the potential relaxed and DFT didn't. In our tests such a set typically missed a denser one's mean coefficient by 1%, and one time in ten by 4%.", "For the upper half (288 cm⁻¹, 99% on O) those are 2.07 and 7.4. In our test, a finer set of wavevectors typically moved such a parameter by under 0.1, but by up to 0.4, and a frequency by up to 6%."]}}, "run_times": {"this_calculation": ["The learned potential PET-OMat, relaxation, and quasi-harmonic phonons in supercells (2-atom unit cell): 25 s on 4 vCPUs (AMD EPYC).", "r²SCAN single point, 6 runs (2 atoms, 19×19×19 k-mesh, spin-polarised): 11 to 40 s each on 4 vCPUs (Intel Xeon), summing to 1.8 min.", "r²SCAN single point, 12 runs (8 atoms, spin-polarised): from 47 s (240 k-points) to 3.6 min (243 k-points) on 16 vCPUs (Intel Xeon), summing to 19 min.", "Together these used 5.2 vCPU-hours."]}}